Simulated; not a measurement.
{"material": "amorphous Zr₀.₆La₀.₄O₁.₈ on Si", "family": "amorphous insulators on silicon, germanium and other cubic channels", "design": {"channel": "Si", "host": "Zr", "guest": "La", "share": 0.4, "nitrogen": 0}, "what": "one periodic stack of amorphous Zr₀.₆La₀.₄O₁.₈ and Si(001), with two interfaces", "formula": "La16Zr24O88Si88", "method": "A stack is periodic, with two abrupt interfaces on Si(001), and has no native oxide, interlayer, hydrogen or fixed charge. The insulator has just enough extra anions to take the electrons of the faces' cut bonds. The insulator was melted and quenched between the faces by the learned potential PET-MAD, with every mass set to 25 u, under restraints that keep the channel whole, its back bonds free of anions, the anions apart and the film unpolarised. Then r²SCAN relaxed it for up to about eight steps at one k-point, with the channel's inner planes held, and lined up the two sides by the potentials at their atoms. The insulator's edges are medians over 6 cells of the glass alone, which PET-MAD quenched and r²SCAN relaxed. They are from PBE0 with 1/ε∞ of exact exchange, in one snapshot of PET-MAD's zero-point and 300 K vibrations. The channel's edges are HSE06's at r²SCAN's lattice, with the valence edge raised as spin–orbit coupling raises r²SCAN's. The code is our DFT code, but for the channel's lattice and spin–orbit shift and the glass's ε∞, which are VASP's.", "check_against_measurements": {"summary": "This method failed its check, against internal photoemission from one group on 12 channels and photoemission from seven groups on silicon. Between channels, a change in the insulator's conduction edge over the channel's valence edge was 0.68 eV off (root mean square), where 0.5 was allowed and predicting no change gives 0.70. A change of insulator was 0.69 eV off for electrons, against 0.64, and 0.87 for holes, against 0.92. Without silica, both were about twice as far off as predicting no change. Against internal photoemission, the conduction edges of insulators other than silica lay 0.5 eV too low on silicon, on average, and 0.5 eV too high on germanium. Barriers for holes were 0.7 eV too high on average, and Al₂O₃'s and HfO₂'s on silicon 0.9 to 2.3 eV too high. Nine of the alloy channels weren't compared, SiGe among them. The channel's gap, which the barrier for electrons subtracts, is unchecked, as are the density, the permittivity and the bonds.", "properties": {}}, "caveats": ["The potential feels no long-range field, and it sets where the ions near the interface end up, and so the interface's dipole. Melting eight pairs again in r²SCAN moved their mean barriers by up to 0.7 eV, and the standard errors leave that out.", "A stack has a gap if r²SCAN gives it over 0.3 eV at its one k-point. The others are averaged in, and the mean is unsound if they are the majority.", "By our own rule, a cell is partly crystallised if its cations' strongest Bragg peak is over half a perfect crystal's. Glassy ones have 0.15 to 0.4 of it, and some lie between.", "The hybrid's gaps of these glasses can miss those of real films by about 2 eV either way. Silica's is 9.9 eV against a measured 8.9 (Afanas'ev and Stesmans, 2000)."], "why_null": "On silicon, melts by this potential put the conduction edges of Al₂O₃, AlN and ZrO₂ 0.9 to 1.7 eV below those from internal photoemission, so such melts' barriers are left null where the cations are mostly Al or mostly Zr.", "against_photoemission": "This very pair wasn't compared. In the check's ZrO₂ on Si, the insulator's conduction edge over the channel's valence edge is 0.57 eV below the median of 3 series of measurements (whose values span 1.0 eV), and the barrier for holes is 0.30 eV above the median of 3 series of measurements (whose values span 0.6 eV). This design may miss by another amount.", "this_stack": {"electron_barrier_ev": null, "hole_barrier_ev": null, "r2scan_gap_at_one_k_point_ev": 1.127}, "mean_of_all_stacks": {"electron_barrier_ev": null, "hole_barrier_ev": null, "percent_with_a_gap": 100.0}, "partly_crystallised": false, "strongest_bragg_peak_of_the_cations": 0.28, "mean_atom_of_the_channel_faces": {"bonds_to_insulator_anions": 2.0, "bonds_to_insulator_cations": 0.0, "bonds_along_the_face": 0.0, "share_with_under_four_bonds": 0.0}, "largest_force_left_ev_angstrom": 0.132, "quench_ps": 13.8, "structure_from_learned_potential": {"lattice_angstrom": [[10.88, 0.0, 0.0], [0.0, 10.88, 0.0], [0.0, 0.0, 31.44]], "sites_fractional": [["Si", 0.9928, 0.968, 0.4372], ["Si", 0.2675, 0.2713, 0.4352], ["Si", 0.9945, 0.4743, 0.434], ["Si", 0.267, 0.7743, 0.4337], ["Si", 0.4819, 0.9754, 0.4348], ["Si", 0.775, 0.2752, 0.4359], ["Si", 0.476, 0.4704, 0.4302], ["Si", 0.7647, 0.7836, 0.4357], ["Si", 0.1304, 0.3729, 0.3884], ["Si", 0.3755, 0.1244, 0.3932], ["Si", 0.1271, 0.8736, 0.3884], ["Si", 0.3716, 0.6237, 0.3915], ["Si", 0.6273, 0.3697, 0.3898], ["Si", 0.8825, 0.1232, 0.3956], ["Si", 0.6248, 0.8778, 0.3891], ["Si", 0.8761, 0.6268, 0.3957], ["Si", 0.0006, 0.2466, 0.3475], ["Si", 0.2507, 0.004, 0.3469], ["Si", 0.9981, 0.7467, 0.3475], ["Si", 0.2497, 0.5028, 0.346], ["Si", 0.5002, 0.2455, 0.3471], ["Si", 0.7535, 0.0049, 0.348], ["Si", 0.5001, 0.7473, 0.3471], ["Si", 0.7514, 0.5035, 0.3483], ["Si", 0.125, 0.125, 0.3028], ["Si", 0.375, 0.375, 0.3028], ["Si", 0.125, 0.625, 0.3028], ["Si", 0.375, 0.875, 0.3028], ["Si", 0.625, 0.125, 0.3028], ["Si", 0.875, 0.375, 0.3028], ["Si", 0.625, 0.625, 0.3028], ["Si", 0.875, 0.875, 0.3028], ["Si", 0.0, 0.0, 0.2595], ["Si", 0.25, 0.25, 0.2595], ["Si", 0.0, 0.5, 0.2595], ["Si", 0.25, 0.75, 0.2595], ["Si", 0.5, 0.0, 0.2595], ["Si", 0.75, 0.25, 0.2595], ["Si", 0.5, 0.5, 0.2595], ["Si", 0.75, 0.75, 0.2595], ["Si", 0.125, 0.375, 0.2163], ["Si", 0.375, 0.125, 0.2163], ["Si", 0.125, 0.875, 0.2163], ["Si", 0.375, 0.625, 0.2163], ["Si", 0.625, 0.375, 0.2163], ["Si", 0.875, 0.125, 0.2163], ["Si", 0.625, 0.875, 0.2163], ["Si", 0.875, 0.625, 0.2163], ["Si", 0.0, 0.25, 0.173], ["Si", 0.25, 0.0, 0.173], ["Si", 0.0, 0.75, 0.173], ["Si", 0.25, 0.5, 0.173], ["Si", 0.5, 0.25, 0.173], ["Si", 0.75, 0.0, 0.173], ["Si", 0.5, 0.75, 0.173], ["Si", 0.75, 0.5, 0.173], ["Si", 0.125, 0.125, 0.1298], ["Si", 0.375, 0.375, 0.1298], ["Si", 0.125, 0.625, 0.1298], ["Si", 0.375, 0.875, 0.1298], ["Si", 0.625, 0.125, 0.1298], ["Si", 0.875, 0.375, 0.1298], ["Si", 0.625, 0.625, 0.1298], ["Si", 0.875, 0.875, 0.1298], ["Si", 0.0002, 0.9992, 0.0875], ["Si", 0.2465, 0.2521, 0.0865], ["Si", 0.0025, 0.4992, 0.0836], ["Si", 0.2515, 0.7477, 0.0861], ["Si", 0.5018, 0.9974, 0.084], ["Si", 0.7519, 0.248, 0.0874], ["Si", 0.4985, 0.5013, 0.0883], ["Si", 0.7488, 0.7518, 0.084], ["Si", 0.1272, 0.3725, 0.0387], ["Si", 0.3659, 0.1211, 0.0442], ["Si", 0.1223, 0.871, 0.0448], ["Si", 0.3798, 0.6251, 0.043], ["Si", 0.622, 0.372, 0.0475], ["Si", 0.8766, 0.1246, 0.0443], ["Si", 0.6277, 0.8785, 0.0366], ["Si", 0.8758, 0.6243, 0.0402], ["Si", 0.0171, 0.221, 0.9985], ["Si", 0.2246, 0.0102, 0.0012], ["Si", 0.9808, 0.7756, 0.999], ["Si", 0.2826, 0.4784, 0.9993], ["Si", 0.4788, 0.2637, 0.0059], ["Si", 0.779, 0.9924, 0.9958], ["Si", 0.524, 0.7218, 0.9967], ["Si", 0.7284, 0.5063, 0.0027], ["O", 0.7866, 0.8376, 0.6083], ["O", 0.3154, 0.9584, 0.6959], ["O", 0.5382, 0.1966, 0.9643], ["O", 0.8393, 0.0747, 0.7281], ["O", 0.0429, 0.7058, 0.5566], ["O", 0.6759, 0.2193, 0.7931], ["Zr", 0.0683, 0.3037, 0.9004], ["O", 0.0532, 0.6557, 0.7818], ["O", 0.5454, 0.586, 0.7524], ["La", 0.6326, 0.0544, 0.7391], ["La", 0.7677, 0.9808, 0.8716], ["O", 0.2157, 0.1412, 0.8095], ["La", 0.3336, 0.0817, 0.8992], ["O", 0.6947, 0.7621, 0.482], ["O", 0.5597, 0.3848, 0.909], ["O", 0.2443, 0.1748, 0.5712], ["Zr", 0.6624, 0.5961, 0.5112], ["O", 0.2029, 0.397, 0.8583], ["O", 0.1532, 0.9063, 0.7799], ["O", 0.8655, 0.6207, 0.8459], ["La", 0.4129, 0.7532, 0.7102], ["O", 0.8703, 0.6781, 0.7192], ["O", 0.4713, 0.7408, 0.9489], ["La", 0.7388, 0.6402, 0.7834], ["O", 0.875, 0.879, 0.4498], ["O", 0.8401, 0.575, 0.5224], ["O", 0.5227, 0.9805, 0.875], ["O", 0.2783, 0.9486, 0.9579], ["O", 0.4263, 0.1633, 0.6311], ["Zr", 0.6366, 0.5329, 0.6109], ["O", 0.0428, 0.729, 0.9542], ["O", 0.886, 0.4726, 0.7782], ["O", 0.3484, 0.5444, 0.5891], ["O", 0.5044, 0.8996, 0.5992], ["O", 0.1071, 0.1166, 0.8875], ["Zr", 0.2374, 0.5486, 0.6445], ["O", 0.099, 0.6211, 0.681], ["O", 0.0976, 0.1078, 0.7233], ["O", 0.5719, 0.7114, 0.8364], ["O", 0.119, 0.3763, 0.7583], ["O", 0.543, 0.5273, 0.472], ["Zr", 0.942, 0.7137, 0.8961], ["O", 0.0613, 0.9813, 0.4843], ["La", 0.2827, 0.0041, 0.6185], ["La", 0.903, 0.0456, 0.6242], ["O", 0.3043, 0.2334, 0.7342], ["O", 0.7581, 0.43, 0.9593], ["O", 0.0382, 0.2177, 0.6393], ["La", 0.9551, 0.7116, 0.632], ["O", 0.883, 0.3776, 0.4464], ["Zr", 0.6355, 0.8559, 0.6424], ["O", 0.299, 0.7446, 0.6381], ["La", 0.9645, 0.9159, 0.7361], ["O", 0.9924, 0.8952, 0.6649], ["Zr", 0.5028, 0.886, 0.8224], ["Zr", 0.2012, 0.734, 0.8106], ["O", 0.35, 0.5601, 0.6937], ["La", 0.6237, 0.6077, 0.9008], ["Zr", 0.9981, 0.5522, 0.7309], ["Zr", 0.131, 0.8435, 0.5286], ["O", 0.0828, 0.9756, 0.5739], ["O", 0.7144, 0.2105, 0.879], ["La", 0.4577, 0.389, 0.7132], ["O", 0.8817, 0.8842, 0.9862], ["La", 0.8896, 0.2415, 0.777], ["O", 0.2002, 0.2255, 0.4777], ["Zr", 0.1341, 0.2747, 0.6989], ["O", 0.7722, 0.7719, 0.9074], ["La", 0.648, 0.9708, 0.5366], ["Zr", 0.2574, 0.325, 0.8014], ["Zr", 0.0899, 0.0058, 0.8388], ["Zr", 0.5838, 0.3057, 0.839], ["Zr", 0.0125, 0.504, 0.8346], ["O", 0.3755, 0.3713, 0.4495], ["O", 0.4035, 0.569, 0.878], ["O", 0.5433, 0.3938, 0.6348], ["O", 0.2686, 0.5538, 0.7988], ["O", 0.6767, 0.9162, 0.8039], ["O", 0.6018, 0.2374, 0.7005], ["O", 0.6259, 0.4819, 0.8317], ["O", 0.1939, 0.746, 0.4775], ["O", 0.2546, 0.8819, 0.8592], ["O", 0.5925, 0.1809, 0.5666], ["O", 0.6038, 0.8526, 0.7053], ["La", 0.2649, 0.7363, 0.9225], ["O", 0.2602, 0.5311, 0.9513], ["O", 0.9573, 0.2613, 0.953], ["O", 0.8116, 0.5304, 0.6278], ["O", 0.4094, 0.2596, 0.8623], ["O", 0.5815, 0.6702, 0.5611], ["O", 0.6306, 0.6142, 0.9862], ["O", 0.6517, 0.4375, 0.554], ["O", 0.8268, 0.0917, 0.5514], ["O", 0.6859, 0.0372, 0.65], ["O", 0.9952, 0.4847, 0.8985], ["O", 0.4375, 0.3775, 0.7917], ["Zr", 0.0017, 0.5268, 0.538], ["O", 0.5461, 0.0153, 0.4792], ["Zr", 0.6964, 0.2605, 0.9379], ["O", 0.0637, 0.4994, 0.4799], ["Zr", 0.9376, 0.3716, 0.627], ["O", 0.5504, 0.6785, 0.6415], ["O", 0.9753, 0.8784, 0.8708], ["O", 0.3771, 0.8715, 0.4467], ["O", 0.0645, 0.5016, 0.604], ["O", 0.7519, 0.069, 0.9518], ["Zr", 0.6057, 0.2013, 0.6387], ["La", 0.0722, 0.1624, 0.5297], ["La", 0.3889, 0.3105, 0.5778], ["O", 0.1177, 0.1112, 0.9895], ["O", 0.9357, 0.3468, 0.5556], ["O", 0.7281, 0.2423, 0.4837], ["O", 0.9322, 0.0518, 0.8125], ["O", 0.3805, 0.7579, 0.7896], ["O", 0.2391, 0.2782, 0.9285], ["O", 0.2974, 0.8429, 0.5558], ["Zr", 0.4073, 0.7257, 0.5881], ["O", 0.3952, 0.3791, 0.986], ["O", 0.4377, 0.007, 0.7774], ["Zr", 0.7494, 0.2663, 0.5467], ["O", 0.9863, 0.315, 0.8397], ["Zr", 0.4513, 0.5739, 0.8089], ["Zr", 0.2704, 0.0481, 0.7493], ["Zr", 0.3617, 0.4021, 0.9061], ["O", 0.1204, 0.6658, 0.8643], ["O", 0.2511, 0.3641, 0.6578], ["O", 0.7823, 0.2665, 0.6172], ["O", 0.976, 0.3919, 0.6915]]}, "structure_after_r2scan": {"lattice_angstrom": [[10.88, 0.0, 0.0], [0.0, 10.88, 0.0], [0.0, 0.0, 31.44]], "sites_fractional": [["Si", 0.9894, 0.9704, 0.4347], ["Si", 0.2605, 0.2723, 0.434], ["Si", 0.9905, 0.4766, 0.4315], ["Si", 0.2659, 0.7763, 0.4319], ["Si", 0.4804, 0.9772, 0.433], ["Si", 0.7729, 0.2762, 0.4353], ["Si", 0.472, 0.4698, 0.4297], ["Si", 0.763, 0.7846, 0.4328], ["Si", 0.1278, 0.375, 0.387], ["Si", 0.3716, 0.1256, 0.393], ["Si", 0.1259, 0.8753, 0.3872], ["Si", 0.3702, 0.6239, 0.3912], ["Si", 0.6247, 0.3702, 0.3898], ["Si", 0.8795, 0.1249, 0.3948], ["Si", 0.6228, 0.8798, 0.3875], ["Si", 0.8731, 0.6273, 0.3943], ["Si", 0.9993, 0.2469, 0.3468], ["Si", 0.2509, 0.0042, 0.3461], ["Si", 0.9976, 0.7467, 0.3468], ["Si", 0.25, 0.5029, 0.3452], ["Si", 0.4986, 0.245, 0.3469], ["Si", 0.7532, 0.0051, 0.347], ["Si", 0.499, 0.7469, 0.3466], ["Si", 0.7497, 0.502, 0.3477], ["Si", 0.125, 0.125, 0.3028], ["Si", 0.375, 0.375, 0.3028], ["Si", 0.125, 0.625, 0.3028], ["Si", 0.375, 0.875, 0.3028], ["Si", 0.625, 0.125, 0.3028], ["Si", 0.875, 0.375, 0.3028], ["Si", 0.625, 0.625, 0.3028], ["Si", 0.875, 0.875, 0.3028], ["Si", 0.0, 0.0, 0.2595], ["Si", 0.25, 0.25, 0.2595], ["Si", 0.0, 0.5, 0.2595], ["Si", 0.25, 0.75, 0.2595], ["Si", 0.5, 0.0, 0.2595], ["Si", 0.75, 0.25, 0.2595], ["Si", 0.5, 0.5, 0.2595], ["Si", 0.75, 0.75, 0.2595], ["Si", 0.125, 0.375, 0.2163], ["Si", 0.375, 0.125, 0.2163], ["Si", 0.125, 0.875, 0.2163], ["Si", 0.375, 0.625, 0.2163], ["Si", 0.625, 0.375, 0.2163], ["Si", 0.875, 0.125, 0.2163], ["Si", 0.625, 0.875, 0.2163], ["Si", 0.875, 0.625, 0.2163], ["Si", 0.0, 0.25, 0.173], ["Si", 0.25, 0.0, 0.173], ["Si", 0.0, 0.75, 0.173], ["Si", 0.25, 0.5, 0.173], ["Si", 0.5, 0.25, 0.173], ["Si", 0.75, 0.0, 0.173], ["Si", 0.5, 0.75, 0.173], ["Si", 0.75, 0.5, 0.173], ["Si", 0.125, 0.125, 0.1298], ["Si", 0.375, 0.375, 0.1298], ["Si", 0.125, 0.625, 0.1298], ["Si", 0.375, 0.875, 0.1298], ["Si", 0.625, 0.125, 0.1298], ["Si", 0.875, 0.375, 0.1298], ["Si", 0.625, 0.625, 0.1298], ["Si", 0.875, 0.875, 0.1298], ["Si", 0.9991, 0.0005, 0.0872], ["Si", 0.2477, 0.2512, 0.0865], ["Si", 0.0026, 0.4996, 0.0837], ["Si", 0.2514, 0.7479, 0.0864], ["Si", 0.5027, 0.9973, 0.0841], ["Si", 0.753, 0.2478, 0.087], ["Si", 0.4987, 0.5006, 0.0879], ["Si", 0.7488, 0.7529, 0.084], ["Si", 0.1285, 0.3726, 0.039], ["Si", 0.3673, 0.1202, 0.0438], ["Si", 0.121, 0.8698, 0.0451], ["Si", 0.3799, 0.6271, 0.0429], ["Si", 0.6225, 0.3707, 0.0467], ["Si", 0.8793, 0.1281, 0.0428], ["Si", 0.6284, 0.8797, 0.0359], ["Si", 0.8764, 0.6268, 0.04], ["Si", 0.0258, 0.2208, 0.9973], ["Si", 0.2257, 0.006, 0.0018], ["Si", 0.9778, 0.7805, 0.998], ["Si", 0.2812, 0.4809, 1.0], ["Si", 0.4767, 0.2649, 0.0047], ["Si", 0.7779, 0.9976, 0.9949], ["Si", 0.5251, 0.7218, 0.9965], ["Si", 0.7296, 0.5082, 0.0032], ["O", 0.7795, 0.8557, 0.6083], ["O", 0.3007, 0.9715, 0.692], ["O", 0.5271, 0.2036, 0.9604], ["O", 0.8352, 0.0835, 0.7204], ["O", 0.0317, 0.717, 0.5515], ["O", 0.6798, 0.2268, 0.7919], ["Zr", 0.0878, 0.3091, 0.8985], ["O", 0.0437, 0.6762, 0.7792], ["O", 0.5317, 0.59, 0.7527], ["La", 0.6281, 0.0661, 0.7372], ["La", 0.7524, 0.9993, 0.869], ["O", 0.2157, 0.1522, 0.8055], ["La", 0.3405, 0.0856, 0.9036], ["O", 0.6897, 0.763, 0.478], ["O", 0.5711, 0.4024, 0.9101], ["O", 0.234, 0.1865, 0.5696], ["Zr", 0.6549, 0.6043, 0.5096], ["O", 0.2334, 0.3922, 0.8631], ["O", 0.1501, 0.9182, 0.7767], ["O", 0.8531, 0.6349, 0.8488], ["La", 0.3999, 0.77, 0.709], ["O", 0.8566, 0.6951, 0.7221], ["O", 0.4706, 0.7425, 0.9487], ["La", 0.7246, 0.6483, 0.7831], ["O", 0.8743, 0.8784, 0.4469], ["O", 0.8335, 0.5772, 0.5173], ["O", 0.5204, 0.9855, 0.871], ["O", 0.2782, 0.9413, 0.9585], ["O", 0.4181, 0.1768, 0.6294], ["Zr", 0.6304, 0.5482, 0.6104], ["O", 0.0365, 0.737, 0.9518], ["O", 0.8806, 0.4843, 0.7786], ["O", 0.3396, 0.5576, 0.5871], ["O", 0.4958, 0.9128, 0.5974], ["O", 0.1165, 0.1262, 0.8847], ["Zr", 0.2277, 0.5666, 0.6423], ["O", 0.0812, 0.634, 0.6777], ["O", 0.0879, 0.1293, 0.7216], ["O", 0.5607, 0.7194, 0.8341], ["O", 0.1176, 0.4025, 0.749], ["O", 0.5362, 0.5271, 0.4719], ["Zr", 0.9326, 0.7469, 0.8945], ["O", 0.0549, 0.9882, 0.4821], ["La", 0.2753, 0.0134, 0.6154], ["La", 0.8901, 0.067, 0.6307], ["O", 0.2968, 0.2487, 0.7304], ["O", 0.7695, 0.4287, 0.9615], ["O", 0.0305, 0.2368, 0.6369], ["La", 0.9546, 0.7352, 0.6251], ["O", 0.8835, 0.3763, 0.4447], ["Zr", 0.6256, 0.8694, 0.641], ["O", 0.2872, 0.7569, 0.635], ["La", 0.957, 0.9212, 0.7362], ["O", 0.9866, 0.9083, 0.665], ["Zr", 0.4948, 0.8923, 0.8186], ["Zr", 0.1908, 0.7469, 0.8102], ["O", 0.3325, 0.5773, 0.6939], ["La", 0.6212, 0.6227, 0.8991], ["Zr", 0.986, 0.5672, 0.7287], ["Zr", 0.1268, 0.8524, 0.5253], ["O", 0.0784, 0.9781, 0.5726], ["O", 0.7195, 0.2244, 0.8786], ["La", 0.4471, 0.4065, 0.7134], ["O", 0.8805, 0.8895, 0.9836], ["La", 0.8946, 0.2524, 0.7704], ["O", 0.1874, 0.2303, 0.4759], ["Zr", 0.1295, 0.2928, 0.6943], ["O", 0.7609, 0.7994, 0.9046], ["La", 0.6431, 0.9923, 0.5365], ["Zr", 0.2304, 0.3424, 0.7995], ["Zr", 0.0933, 0.0216, 0.8352], ["Zr", 0.5866, 0.3134, 0.8382], ["Zr", 0.0023, 0.5237, 0.8338], ["O", 0.3701, 0.3711, 0.4479], ["O", 0.4028, 0.5752, 0.879], ["O", 0.5349, 0.4112, 0.6356], ["O", 0.2466, 0.5591, 0.803], ["O", 0.6695, 0.9226, 0.8003], ["O", 0.588, 0.2504, 0.7005], ["O", 0.618, 0.4917, 0.8303], ["O", 0.191, 0.7495, 0.4756], ["O", 0.2453, 0.8873, 0.8571], ["O", 0.5865, 0.1985, 0.5661], ["O", 0.5915, 0.8664, 0.7035], ["La", 0.2625, 0.7343, 0.9227], ["O", 0.2562, 0.5316, 0.9515], ["O", 0.9779, 0.2662, 0.9511], ["O", 0.8069, 0.5533, 0.6263], ["O", 0.4345, 0.2528, 0.8692], ["O", 0.5755, 0.6819, 0.5597], ["O", 0.6319, 0.6145, 0.9846], ["O", 0.6463, 0.4511, 0.5546], ["O", 0.8232, 0.1091, 0.5541], ["O", 0.6713, 0.0529, 0.6487], ["O", 0.99, 0.4694, 0.8928], ["O", 0.4208, 0.385, 0.7947], ["Zr", 0.9959, 0.5362, 0.5341], ["O", 0.5432, 0.0203, 0.4774], ["Zr", 0.6918, 0.2716, 0.9381], ["O", 0.061, 0.5071, 0.4766], ["Zr", 0.9291, 0.3925, 0.6255], ["O", 0.5396, 0.6935, 0.6399], ["O", 0.9651, 0.9038, 0.8671], ["O", 0.3773, 0.8717, 0.445], ["O", 0.0584, 0.5176, 0.6011], ["O", 0.7467, 0.0773, 0.9517], ["Zr", 0.595, 0.2193, 0.6382], ["La", 0.0613, 0.1677, 0.5296], ["La", 0.375, 0.3266, 0.5784], ["O", 0.122, 0.1074, 0.9881], ["O", 0.9292, 0.3594, 0.5545], ["O", 0.7274, 0.246, 0.4838], ["O", 0.938, 0.0685, 0.8059], ["O", 0.3682, 0.7585, 0.7884], ["O", 0.2503, 0.2759, 0.9317], ["O", 0.2934, 0.8524, 0.5524], ["Zr", 0.4016, 0.7368, 0.5854], ["O", 0.3975, 0.3862, 0.9868], ["O", 0.43, 0.0058, 0.771], ["Zr", 0.745, 0.2822, 0.5466], ["O", 0.0377, 0.3331, 0.8267], ["Zr", 0.4365, 0.5767, 0.8105], ["Zr", 0.2633, 0.0661, 0.7453], ["Zr", 0.3725, 0.4022, 0.9088], ["O", 0.1034, 0.678, 0.864], ["O", 0.2464, 0.3811, 0.6528], ["O", 0.7732, 0.2866, 0.6179], ["O", 0.9582, 0.4022, 0.6906]]}, "definitions": "The barrier for holes is the channel's valence edge less the insulator's, and that for electrons is the insulator's conduction edge less the channel's. By our own rule, the glass's valence edge passes over one filled level for every 20 anions, which in oxides usually puts it 0.2 to 0.7 eV under the highest, and with nitrogen can put it further. Its conduction edge passes over up to as many empty levels that are spread over fewer than ten atoms.", "run_times": ["r²SCAN and HSE06 on the channel's crystal in our DFT code (8 atoms): 26 s on 16 vCPUs (Intel Xeon).", "melt, quench and vibrations of the glass with PET-MAD, 6 runs (98 atoms): 708 to 824 s each on 4 vCPUs (Intel Xeon).", "r²SCAN relaxation of the glass in our DFT code, 6 runs (98 atoms): 171 to 575 s each on 16 vCPUs (AMD EPYC, Intel Xeon).", "levels of the glass in our DFT code, once with HSE06 and twice with dielectric-dependent PBE0, 6 runs (98 atoms): 228 to 655 s each on 16 vCPUs (AMD EPYC, Intel Xeon).", "melt and quench of the insulator on the channel with PET-MAD, 10 runs (216 atoms): 829 to 1,360 s each on 16 vCPUs (AMD EPYC, Intel Xeon).", "r²SCAN relaxation of the stack in our DFT code, 10 runs (216 atoms): 120 to 370 s each on 16 vCPUs (AMD EPYC, Intel Xeon)."]}